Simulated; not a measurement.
{"formula": "Li7N2Cl", "space_group": "R-3m", "property": "effective masses", "method": {"name": "r²SCAN without spin–orbit coupling or phonons, as the bare bands' conductivity masses, averaged over each edge's carriers at 300 K", "program": "The DFT code and BoltzTraP2 26.3.1", "known_error": "In our tests against HSE06 with spin–orbit coupling, r²SCAN's mean masses were 8% off for the electrons of 12 semiconductors and 13% off for the holes of nine, which were mostly too light."}, "notes": ["A carrier's mass is the harmonic mean over directions.", "The distance to the next band is the least at one k-point, among the states within 0.1 eV of the edge.", "Values are capped at 50 mₑ. A heavier mass is only rough, and the interpolation's noise can make it far too light.", "Coordinates of k are in the reciprocal axes of the conventional cell.", "The remaining notes are on the crystal's structure and ground state.", "The gap in r²SCAN is typically 20 to 30% too narrow, by our tests."], "values": {"electron_mass_mₑ": 0.46, "electron_masses_by_direction_mₑ": {"in the ab plane": 0.5, "along c": 0.39}, "electron_density_of_states_mass_mₑ": 1.0, "effective_density_of_conduction_states_at_300_K_per_cm3": 2.5e+19, "conduction_bottom_at": "zone-boundary point k = (0.5, 0, 0.5)", "distance_to_the_next_conduction_band_eV": 1.63, "hole_mass_mₑ": 1.6, "hole_masses_by_direction_mₑ": {"in the ab plane": 1.1, "along c": "over 50"}, "hole_density_of_states_mass_mₑ": 3.8, "effective_density_of_valence_states_at_300_K_per_cm3": 1.9e+20, "valence_top_at": "zone-boundary point k = (0, 0, 1.5)", "distance_to_the_next_valence_band_eV": 0.0}, "structure": {"cell": {"a": 3.615, "c": 31.325}, "sites": [["Li", "3a", 0, 0, 0], ["Li", "6c", 0, 0, 0.1224], ["Li", "6c", 0, 0, 0.2778], ["Li", "6c", 0, 0, 0.4], ["N", "6c", 0, 0, 0.0615], ["Cl", "3b", 0, 0, 0.5]], "relaxed_in": "r²SCAN", "starting_structure": "a calculated one from the Alexandria database"}, "ground_state": {"method": "r²SCAN", "program": "dft", "energy_above_hull_meV_per_atom": 1, "magnetic_order": "none"}, "notes_on_the_results": {"notes": ["Holes, whose edge lies at the zone-boundary point k = (0, 0, 1.5): 1.06 mₑ in the ab plane and 240 along c, with a harmonic mean of 1.58. Their density-of-states mass, with all bands and valleys, is 3.80 mₑ. Two bands meet at the edge, to within 5 meV."]}, "run_times": {"this_property": ["r²SCAN single point with band energies, 3 runs (10 atoms, 100 k-points): from 5 s (bands at 49 k-points) to 11 s (bands at 168 k-points) on 4 vCPUs, summing to 23 s.", "r²SCAN single point with band energies, 3 runs (10 atoms, 100 k-points): from 5 s (bands at 248 k-points) to 9 s (bands at 320 k-points) on 16 vCPUs (Intel Xeon), summing to 20 s.", "BoltzTraP2, band interpolation and Boltzmann transport (10 atoms, 5 bands, 559 irreducible k-points): 32 s on 4 vCPUs (AMD EPYC).", "Together these used 9.0 vCPU-minutes."]}}